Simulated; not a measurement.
{"formula": "C12H12Br6N6Re", "space_group": "P-1", "property": "relaxed structure and formation energy", "method": {"name": "r²SCAN+rVV10", "program": "dft", "known_error": "On molecular and organic crystals with hydrogen in our tests, none with a Hubbard U, it put 14 formation energies 0.1 eV per atom below their measured enthalpies, and made volumes 5% too small, on average. Its competing phases and elements may have used any of our builds. Put on one zero, their energies agreed within 0.13 meV per atom in nine of ten, but about one magnetic run in fifty ended in another state."}, "notes": ["The values with spin–orbit coupling rest on a further run, with no atom moved and the spins started along c. All the others leave it out.", "The hull is built from a list of measured and predicted phases of these elements, in the same method. Most of those were relaxed by a learned potential and then loosely by DFT, which in a few left the potential's cell as it was.", "In our tests the cohesive energies of 22 transition metals missed by 0.4 eV per atom on average, and a compound carries its elements' errors in proportion.", "The formation energy leaves out zero-point energy, which matters with so much hydrogen, and in our tests those of compounds rich in N–H bonds lay 0.06 to 0.19 eV per atom below their measured enthalpies.", "The cohesive energy is relative to free atoms, and not to free molecules.", "An organic compound can lie far above the hull and still keep, since its bonds change only over high barriers.", "The groups are judged by their atoms' distances, and leave out bonds to metals.", "A label such as C1 counts that element's sites, in the structure's order.", "The formation energy is relative to hcp Re, graphite, N₂ molecules, H₂ molecules and solid Br₂.", "Our list of phases has no other structure of this formula, so none was compared.", "Its gap is called direct or indirect in the zone of the magnetic cell, which is twice as large as the crystal's primitive cell and folds its bands.", "Without a U, the gap in r²SCAN+rVV10 of a compound with moments on an open d shell can be several times too narrow.", "With spin–orbit coupling a gap in r²SCAN+rVV10 is usually too narrow, so it needn't be nearer the real one than the gap without.", "The magnetic orders were compared without spin–orbit coupling, which is strong on Re, and can change which is lowest.", "r²SCAN+rVV10 can choose the wrong magnetic order, or give one to a crystal that really has none."], "caution": "Some of these results are doubtful; see the notes after them.", "values": {"formation_energy_eV_per_atom": -0.1, "energy_above_hull_meV_per_atom": 248, "cohesive_energy_eV_per_atom": 4.59, "band_gap_eV": 1.97, "gap_is_direct": true, "least_direct_gap_eV": 1.97, "density_g_per_cm3": 3.06, "volume_Å3_per_atom": 13.29, "magnetic_order": "antiferromagnetic", "kind_of_order_is_decided_in_this_method": true, "net_moment_μB_per_formula_unit": 0.0, "formation_energy_with_spin_orbit_eV_per_atom": -0.097, "band_gap_with_spin_orbit_eV": 1.75, "covalent_groups_of_non_metals_per_formula_unit": {"C6H6N3": 2}, "dimensions_of_bonding": 0, "is_polar": false, "nearest_neighbours_Å": {"N–H": 1.02, "C–H": 1.08, "N–N": 1.31, "C–N": 1.36, "H–Br": 2.48, "Re–Br": 2.51}, "neighbours": {"Re": "6 Br (2 at 2.51, 2 at 2.52 and 2 at 2.55 Å) [ReBr₆ octahedron]", "C1, C2, C3 and C5": "1 H at 1.08 to 1.09 Å and 2 C at 1.38 to 1.41 Å (C–C–C 115 to 122°)", "C4 and C6": "1 N at 1.36 Å and 2 C at 1.39 to 1.41 Å", "N1 and N2": "1 H at 1.02 Å, 1 N at 1.31 Å and 1 C at 1.36 Å (N–N–C 113°)", "N3": "2 N at 1.31 Å (106° apart)", "H1, H2, H3 and H4": "1 C at 1.08 to 1.09 Å", "H5": "1 N at 1.02 Å, facing 1 N at 2.34 Å (N–H···N 115°)", "H6": "1 N at 1.02 Å, facing 1 Br at 2.69 Å (N–H···Br 122°)", "Br1 and Br2": "1 Re at 2.51 to 2.52 Å", "Br3": "1 H at 2.48 Å (bonded to another atom) and 1 Re at 2.55 Å"}, "lowest_mixture_of_other_formulas": [{"formula": "(NH4)2ReBr6", "space_group": "Fm-3m", "share_of_atoms": 0.345, "formation_energy_eV_per_atom": -0.572, "structure_is_from": "the Materials Project"}, {"formula": "C", "share_of_atoms": 0.324}, {"formula": "NH4Br", "space_group": "P-43m", "share_of_atoms": 0.243, "formation_energy_eV_per_atom": -0.6, "structure_is_from": "the Materials Project"}, {"formula": "N2", "space_group": "P4_2/mnm", "share_of_atoms": 0.079, "formation_energy_eV_per_atom": -0.047, "structure_is_from": "the Materials Project"}, {"formula": "Re3N", "space_group": "P-6m2", "share_of_atoms": 0.009, "formation_energy_eV_per_atom": -0.141, "structure_is_from": "the Materials Project"}], "energy_above_that_mixture_meV_per_atom": 248}, "measured": ["Measured at 287 K: a = 7.355 Å, b = 8.085 Å, c = 8.635 Å, α = 86.98°, β = 77.63° and γ = 84.01° (Crystal Growth & Design, 2014; COD 4511997). The relaxed volume is 1.4% smaller. In the measured cell, the relaxed fractional coordinates put every atom but H within 0.04 Å of its measured place, and every H within 0.21 Å. A measured place of H is often rough, above all where it was found with X-rays, which hardly see H and put it too near the atom that it is bonded to.", "Measured: volume 13.48 Å³/atom (287 K, diffraction)."], "structure": {"cell": {"a": 7.306, "b": 8.038, "c": 8.622, "alpha": 86.89, "beta": 77.81, "gamma": 83.64}, "sites": [["Re", "1a", 0, 0, 0], ["C", "2i", 0.1968, 0.4082, 0.5264], ["C", "2i", 0.2316, 0.5466, 0.5992], ["C", "2i", 0.2464, 0.3908, 0.3599], ["C", "2i", 0.322, 0.6669, 0.4976], ["C", "2i", 0.3337, 0.5108, 0.2591], ["C", "2i", 0.3728, 0.6495, 0.3323], ["N", "2i", 0.3846, 0.8145, 0.5228], ["N", "2i", 0.4609, 0.7886, 0.278], ["N", "2i", 0.4682, 0.8869, 0.3917], ["H", "2i", 0.1267, 0.31, 0.599], ["H", "2i", 0.1903, 0.5619, 0.7263], ["H", "2i", 0.2117, 0.2803, 0.3098], ["H", "2i", 0.3679, 0.4987, 0.1316], ["H", "2i", 0.3749, 0.8715, 0.628], ["H", "2i", 0.4807, 0.1761, 0.8356], ["Br", "2i", 0.0224, 0.9844, 0.2872], ["Br", "2i", 0.1237, 0.2823, 0.9736], ["Br", "2i", 0.3332, 0.8561, 0.9213]], "relaxed_in": "r²SCAN+rVV10", "before_relaxation": {"source": "a measured one from the Crystallography Open Database", "space_group": "P-1", "cell": {"a": 7.355, "b": 8.085, "c": 8.635, "alpha": 86.98, "beta": 77.63, "gamma": 84.01}, "sites": [["Re", "1a", 0, 0, 0], ["C", "2i", 0.1977, 0.4083, 0.5261], ["C", "2i", 0.2315, 0.5451, 0.5985], ["C", "2i", 0.2487, 0.3919, 0.3586], ["C", "2i", 0.3201, 0.6661, 0.4967], ["C", "2i", 0.3343, 0.5108, 0.2585], ["C", "2i", 0.3712, 0.6497, 0.3322], ["N", "2i", 0.3815, 0.8145, 0.5223], ["N", "2i", 0.4585, 0.789, 0.2783], ["N", "2i", 0.4648, 0.888, 0.3917], ["H", "2i", 0.1397, 0.3234, 0.5882], ["H", "2i", 0.1979, 0.5567, 0.7078], ["H", "2i", 0.2227, 0.2963, 0.3154], ["H", "2i", 0.3657, 0.5, 0.1491], ["H", "2i", 0.3669, 0.8551, 0.6147], ["H", "2i", 0.4954, 0.1905, 0.8202], ["Br", "2i", 0.022, 0.9842, 0.2857], ["Br", "2i", 0.1231, 0.2801, 0.9737], ["Br", "2i", 0.3297, 0.8595, 0.9212]]}}, "notes_on_the_results": {"notes": ["DFT reaches this structure both by itself and after a learned potential has taken the relaxation's first steps. No distortion of lower symmetry was looked for, except any that an order of spins or orbitals brings, so the crystal may be unstable against one.", "The strongest bonds, judged by their lengths, form separate C₆H₆N₃ and ReBr₆ groups, and the shortest contact between those is N–H at 2.34 Å. That joins two of one kind of part, and not parts of different kinds. Between atoms other than H it is N–N at 2.82 Å.", "The spins lie 7.3 Å or more apart and hardly couple, so they would be paramagnetic at all but the lowest temperatures.", "Its band edges weren't searched for again with spin–orbit coupling, so its gap with that may be too wide."]}, "run_times": {"relaxation_and_ground_state": ["The learned potential PET-MAD, first guess at the structure, which DFT may not use (37 atoms): 23 s on 4 vCPUs (AMD EPYC).", "r²SCAN+rVV10 single point, 18 runs: from 6 s (37 atoms, 18 k-points, light settings) to 1.7 min (37 atoms, 96 k-points, spin-polarised) on 16 vCPUs (AMD EPYC), summing to 4.7 min.", "r²SCAN+rVV10 relaxation, 8 runs (spin-polarised): from 25 s (37 atoms, 18 k-points, 10 steps) to 4.8 min (37 atoms, 48 k-points, 15 steps) on 16 vCPUs (AMD EPYC), summing to 10 min.", "r²SCAN+rVV10 single point with band energies, 3 runs (74 atoms, spin-polarised): from 26 s (8 k-points, bands at 12 k-points) to 74 s (48 k-points, bands at 38 k-points) on 16 vCPUs (AMD EPYC), summing to 2.6 min.", "r²SCAN+rVV10+SOC single point with band energies (74 atoms, 8 k-points, bands at 12 k-points): 72 s on 16 vCPUs (AMD EPYC).", "Together these used 5.1 vCPU-hours."]}}